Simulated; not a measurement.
{"formula": "Sc3IrIn2", "space_group": "Cmmm", "property": "Bader charges", "method": {"name": "r²SCAN, with Bader's analysis of the density", "program": "our DFT code", "known_error": "In our tests on over 100 crystals, our DFT code's and VASP's mean charges of an element differed by 0.01 e in the median, and by about 0.3 e at most, in perchlorates, where our DFT code's match a calculation with all the electrons."}, "notes": ["Sites are numbered by element in the order of the structure's list, and are given only where an element's atoms differ by 0.05 e or more.", "A Bader charge is not an oxidation state: in a salt it's usually smaller, and in an alloy it also counts how the atoms share the space.", "Our own script averages the atoms' charges, and gives any maximum of the density on a bond between two like atoms of a non-metal or metalloid to those atoms.", "Electrons between the atoms, as in an electride, count as an atom's unless the density has a maximum there.", "The values leave out spin–orbit coupling."], "structure": {"cell": {"a": 4.805, "b": 14.649, "c": 6.943}, "sites": [["Sc", "4k", 0, 0, 0.2384], ["Sc", "8n", 0, 0.3239, 0.2177], ["Ir", "4i", 0, 0.1478, 0], ["In", "2b", 0.5, 0, 0], ["In", "2c", 0.5, 0, 0.5], ["In", "4j", 0, 0.1645, 0.5]], "relaxed_in": "r²SCAN", "starting_structure": "a calculated one from the Alexandria database"}, "values": {"mean_charges_e": {"Sc": 1.48, "Ir": -2.39, "In": -1.02}, "charges_of_unlike_sites_e": {"In1": -0.78, "In2": -1.18, "In3": -1.06}, "mean_basin_volumes_Å3": {"Sc": 11.8, "Ir": 30.4, "In": 28.2}}, "ground_state": {"method": "r²SCAN", "program": "our DFT code", "energy_above_hull_meV_per_atom": 52, "magnetic_order": "none"}, "run_times": {"this_property": ["Our DFT code, r²SCAN single point with Bader charges (12 atoms, 360 k-points): 40 s on 4 vCPUs (AMD EPYC)."]}}